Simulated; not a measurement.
{"formula": "Cs2AgBiBr6", "space_group": "Fm-3m", "property": "the gap in a hybrid made for molecules, with unscreened exchange at long range", "method": {"name": "a long-range corrected hybrid, starting from the crystal as relaxed in r²SCAN+rVV10", "program": "dft", "settings": {"hybrid": "CAM-B3LYP"}, "run_in": "CAM-B3LYP", "as_run": ["The DFT code calculated the crystal as relaxed in r²SCAN+rVV10, with no atom moved, in CAM-B3LYP, which has 19% exact exchange at short range and 65% at long range, with parameters fitted to molecules."], "in_general": "CAM-B3LYP (Yanai et al., 2004) and LC-ωPBE (Vydrov and Scuseria, 2006) lack a crystal's screening. Spin–orbit coupling and zero-point motion are left out. Allowing for those, in our tests CAM-B3LYP's gaps were 1 to 3 eV too wide in semiconductors and main-group oxides, and LC-ωPBE's 4 to 5, reaching 5 and 7 with partly filled d shells. CAM-B3LYP was within about 1 eV in alkali halides and alkaline-earth fluorides. The DFT code gives the levels and the moments. Our own scripts find the band edges, taking levels between the k-mesh's points from a like hybrid of shorter range.", "caveats": ["Spin–orbit coupling, which is left out, may narrow this gap. In our tests on 266 insulators with bismuth, pooled over methods from PBE and r²SCAN to hybrids and G₀W₀, it took 0.45 eV off the gap in the median, and up to 1.7."]}, "notes": ["The DFT code calculated the crystal as relaxed in r²SCAN+rVV10, with no atom moved, in CAM-B3LYP, which has 19% exact exchange at short range and 65% at long range, with parameters fitted to molecules."], "values": {"band_gap_by_CAM-B3LYP_in_eV": 4.56}, "structure": {"cell": {"a": 11.236}, "sites": [["Cs", "8c", 0.25, 0.25, 0.25], ["Ag", "4a", 0, 0, 0], ["Bi", "4b", 0.5, 0.5, 0.5], ["Br", "24e", 0.2472, 0, 0]], "relaxed_in": "r²SCAN+rVV10", "starting_structure": "a calculated one from the Materials Project"}, "notes_on_the_results": {"notes": ["Band gap (CAM-B3LYP): 4.56 eV, indirect, from X to L. The least direct gap is 5.74 eV, at a point near k = (0.73, 0.52, 0.26). Spin–orbit coupling, which is left out, may narrow this gap. In our tests on 266 insulators with bismuth, pooled over methods from PBE and r²SCAN to hybrids and G₀W₀, it took 0.45 eV off the gap in the median, and up to 1.7. r²SCAN+rVV10's own gap is 1.60 eV, and its least direct gap is 2.68 eV. Here k is in the reciprocal axes of the conventional cell."]}, "run_times": {"this_calculation": ["CAM-B3LYP single point (10 atoms, 3×3×3 k-mesh): 25 s on 16 vCPUs (Intel Xeon).", "The DFT code, double-range-separated hybrid single point with band energies (10 atoms, 3×3×3 k-mesh, bands at 4 k-points): 45 s on 16 vCPUs (Intel Xeon).", "Together these used 19 vCPU-minutes."]}}